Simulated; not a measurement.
{"formula": "AgCuSe", "space_group": "Cm", "property": "refractive index and optical absorption", "method": {"name": "r²SCAN+rVV10 by independent particles, moved to HSE06's gap, without excitons, local fields, phonons or spin–orbit coupling", "program": "dft", "known_error": "In our tests on 54 crystals with direct gaps over 1.2 eV, it missed the refractive index measured below the gap by 3% on average, while Abbe numbers were about a quarter too high, and absorption near the edge was often only half the measured."}, "notes": ["The onsets share the error of HSE06's gap. In our tests on 80 compounds of Cu or Ag, HSE06 missed the measured gap by 0.35 eV on average, and was usually too narrow.", "The remaining notes are on the crystal's structure and ground state.", "r²SCAN+rVV10 puts Cu's and Ag's filled d levels too high, so such a compound's gap is typically 0.6 to 1.1 eV too narrow, and can close."], "caution": "Some of these results are doubtful; see the notes after them.", "structure": {"cell": {"a": 8.684, "b": 4.201, "c": 7.706, "beta": 120.92}, "sites": [["Ag", "2a", 0, 0, 0], ["Ag", "2a", 0.2197, 0, 0.8228], ["Cu", "2a", 0.4972, 0, 0.7479], ["Cu", "2a", 0.7098, 0, 0.5901], ["Se", "2a", 0.2161, 0, 0.464], ["Se", "2a", 0.7366, 0, 0.0749]], "relaxed_in": "r²SCAN+rVV10", "starting_structure": "a calculated one from the Alexandria database"}, "values": {"refractive_index_at_long_wavelengths": 3.19, "electronic_permittivity": 10.2, "refractive_index_at_589_nm": 3.89, "refractive_index_at_589_nm_by_polarisation": {"along b": 3.49, "nearly perpendicular to the bc plane": 3.82, "at 4° from c": 4.32}, "birefringence_at_long_wavelengths": 0.183, "birefringence_at_589_nm": 0.83, "abbe_number": null, "onset_of_direct_absorption_at_1_per_μm_eV": 1.14, "onset_above_band_gap_eV": 0.06, "onset_of_direct_absorption_at_10_per_μm_eV": 2.25, "direct_absorption_at_589_nm_per_μm": 6.1, "efficiency_of_an_ideal_solar_cell_0.5_μm_thick_by_direct_absorption_percent": 28.7}, "ground_state": {"method": "r²SCAN+rVV10", "program": "dft", "energy_above_hull_meV_per_atom": 64, "magnetic_order": "none"}, "notes_on_the_results": {"notes": ["Every transition is moved up by 0.55 eV, which makes the least direct gap 1.09 eV, as in HSE06. That is also its band gap, to within 0.02 eV.", "The transition across r²SCAN+rVV10's least direct gap, at Γ, is weak: its Kane energy 2|p|²/m is 0.66 eV, as a mean over polarisations. The first transition at that point whose mean Kane energy is 1 eV or more lies 1.05 eV higher.", "Some polarisation reaches 1 per μm at 1.10 eV, and at 1.86 eV all of them do, a spread of 0.77 eV. The first polarisation lies along b and the last at 58° from a, 90° apart.", "Up to 8 eV, the mean ε₂, smoothed by 0.1 eV, has peaks of 13 at 2.8 eV and 13 at 3.4 eV.", "Light of 589 nm lies above the direct gap, so the index there is the real part of a complex one, which we haven't tested and which can change fast with the wavelength. The mean index rises by 0.4115 from 656 to 486 nm, for an Abbe number of 7.0, which doesn't count, since the crystal absorbs at or near those wavelengths.", "Sunlight (AM1.5G) offers 44.6 mA/cm² above the band gap of 1.08 eV, of which a film 500 nm thick on a mirror, with no reflection at its front, absorbs 39.8. With only the radiative loss of a perfect absorber with that gap, a film's efficiency would be 28.7%.", "The remaining notes are on the crystal's structure and ground state.", "Another structure of this formula, one from Alexandria in space group C2/m, lies 41 meV per atom below the crystal."]}, "run_times": {"this_property": ["HSE06 single point with band energies (6 atoms, 162 k-points, bands at 6 k-points): 31 s on 16 vCPUs (AMD EPYC).", "r²SCAN+rVV10 single point with independent-particle optics (6 atoms, 288 k-points, 78 bands, k·p interpolation between the k-points): 61 s on 4 vCPUs (Intel Xeon).", "r²SCAN+rVV10 single point with independent-particle optics (6 atoms, 288 k-points, 1 k-point for the optics, 10 empty bands): 51 s on 4 vCPUs (Intel Xeon).", "Together these used 16 vCPU-minutes."]}}